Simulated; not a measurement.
{"material": "amorphous Ca₂Sc₂O₅ on GaN", "family": "amorphous insulators on GaN and silicon carbide", "design": {"channel": "GaN", "host": "Ca", "guest": "Sc", "share": 0.5, "nitrogen": 0}, "what": "one periodic stack of amorphous Ca₂Sc₂O₅ and GaN(0001), with two interfaces", "formula": "Ca26Ga120Sc26H18N120O74", "method": "Quenched from the melt with the learned potential PET-MAD, and partly relaxed in r²SCAN with the channel's inner planes held. The barriers use this stack's line-up, HSE06 edges for the channel, and dielectric-dependent PBE0 edges for the vibrating glass. The channel is two mirrored halves, whose backs are capped with hydrogen and face each other across a gap.", "check_against_measurements": {"summary": "Barriers for holes were compared with 18 photoemission values from three groups, mostly of simple oxides on GaN. A change of insulator within one group's values was 0.63 eV off, against 1.03 eV for predicting no change, but among the metal oxides alone it was hardly better than predicting no change. Barriers for electrons failed the same check (1.6 eV off, no better than no change), and oxynitrides, the interface's own dipole and the other properties are unchecked.", "properties": {"barrier for holes": {"bar": "missed, with an error in a change of 0.63 eV, where 0.5 was allowed and predicting no change gives 1.03", "least_change_taken_as_resolved": "0.65 eV"}}, "failed": {"barrier for electrons": "an error in a change of 1.63 eV, against a bar of 0.50 and 1.60 for predicting no change"}}, "known_limit": "Against 12 measured cases on GaN and SiC, ten of this method's conduction edges were within about 0.8 eV, as often high as low. MgO's was about 3 eV too low, and that of an oxide of Al and Ti 1.5 eV too high. So a change in the barrier for electrons between insulators was no better than predicting none.", "caveats": ["By our own rule, a cell is partly crystallised if its cations' strongest Bragg peak is over half a perfect crystal's. Glassy ones have 0.15 to 0.4 of it, and some lie between.", "The hybrid's gaps of these glasses can miss those of real films by about 2 eV either way. Silica's is 9.9 eV against a measured 8.9 (Afanas'ev and Stesmans, 2000), and MgO's barriers on GaN are 2.3 eV for holes and 0.1 for electrons, against a measured 1.2 and 2.8 (Supardan and colleagues, 2019)."], "quench_ps": 13.8, "partly_crystallised": false, "strongest_bragg_peak_of_the_cations": 0.302, "barriers_ev": {"electrons": 1.652, "holes": 0.845}, "r2scan_gap_at_one_k_point_ev": 2.111, "largest_force_left_ev_angstrom": 0.129, "structure_from_learned_potential": {"lattice_angstrom": [[9.567, 5.524, 0.0], [-9.567, 5.524, 0.0], [0.0, 0.0, 50.408]], "sites_fractional": [["Ga", 0.002, 0.5024, 0.5567], ["Ga", 0.1667, 0.8373, 0.5569], ["Ga", 0.9974, 0.9979, 0.5559], ["Ga", 0.1702, 0.3375, 0.5557], ["Ga", 0.3373, 0.6718, 0.5557], ["Ga", 0.3354, 0.1711, 0.5582], ["Ga", 0.5026, 0.5027, 0.5571], ["Ga", 0.6701, 0.8366, 0.5572], ["Ga", 0.5041, 0.0059, 0.557], ["Ga", 0.67, 0.3357, 0.5576], ["Ga", 0.8353, 0.6688, 0.5563], ["Ga", 0.8352, 0.1687, 0.5575], ["N", 0.1684, 0.6699, 0.5443], ["N", 0.3351, 0.0038, 0.5447], ["N", 0.1673, 0.1681, 0.5444], ["N", 0.3373, 0.5037, 0.5438], ["N", 0.5036, 0.8386, 0.5441], ["N", 0.5032, 0.3362, 0.5448], ["N", 0.6685, 0.668, 0.544], ["N", 0.8337, 0.0031, 0.5439], ["N", 0.6701, 0.1711, 0.544], ["N", 0.8352, 0.5018, 0.5442], ["N", 0.0, 0.8329, 0.5431], ["N", 0.0023, 0.3361, 0.544], ["Ga", 0.1666, 0.6671, 0.5053], ["Ga", 0.3337, 0.0007, 0.5056], ["Ga", 0.167, 0.1666, 0.5054], ["Ga", 0.3342, 0.5005, 0.505], ["Ga", 0.501, 0.8345, 0.5053], ["Ga", 0.5005, 0.3335, 0.5057], ["Ga", 0.6669, 0.6668, 0.5053], ["Ga", 0.8332, 0.0005, 0.5052], ["Ga", 0.6673, 0.1674, 0.5053], ["Ga", 0.8333, 0.5, 0.5053], ["Ga", 1.0, 0.833, 0.5048], ["Ga", 0.9999, 0.3334, 0.5052], ["N", 0.0, 0.5, 0.4924], ["N", 0.1667, 0.8333, 0.4924], ["N", 0.0, 0.0, 0.4924], ["N", 0.1667, 0.3333, 0.4924], ["N", 0.3333, 0.6667, 0.4924], ["N", 0.3333, 0.1667, 0.4924], ["N", 0.5, 0.5, 0.4924], ["N", 0.6667, 0.8333, 0.4924], ["N", 0.5, 0.0, 0.4924], ["N", 0.6667, 0.3333, 0.4924], ["N", 0.8333, 0.6667, 0.4924], ["N", 0.8333, 0.1667, 0.4924], ["Ga", 0.0, 0.5, 0.4536], ["Ga", 0.1667, 0.8333, 0.4536], ["Ga", 0.0, 0.0, 0.4536], ["Ga", 0.1667, 0.3333, 0.4536], ["Ga", 0.3333, 0.6667, 0.4536], ["Ga", 0.3333, 0.1667, 0.4536], ["Ga", 0.5, 0.5, 0.4536], ["Ga", 0.6667, 0.8333, 0.4536], ["Ga", 0.5, 0.0, 0.4536], ["Ga", 0.6667, 0.3333, 0.4536], ["Ga", 0.8333, 0.6667, 0.4536], ["Ga", 0.8333, 0.1667, 0.4536], ["N", 0.1667, 0.6667, 0.4409], ["N", 0.3333, 1.0, 0.4409], ["N", 0.1667, 0.1667, 0.4409], ["N", 0.3333, 0.5, 0.4409], ["N", 0.5, 0.8333, 0.4409], ["N", 0.5, 0.3333, 0.4409], ["N", 0.6667, 0.6667, 0.4409], ["N", 0.8333, 1.0, 0.4409], ["N", 0.6667, 0.1667, 0.4409], ["N", 0.8333, 0.5, 0.4409], ["N", 0.0, 0.8333, 0.4409], ["N", 1.0, 0.3333, 0.4409], ["Ga", 0.1667, 0.6667, 0.402], ["Ga", 0.3333, 1.0, 0.402], ["Ga", 0.1667, 0.1667, 0.402], ["Ga", 0.3333, 0.5, 0.402], ["Ga", 0.5, 0.8333, 0.402], ["Ga", 0.5, 0.3333, 0.402], ["Ga", 0.6667, 0.6667, 0.402], ["Ga", 0.8333, 1.0, 0.402], ["Ga", 0.6667, 0.1667, 0.402], ["Ga", 0.8333, 0.5, 0.402], ["Ga", 0.0, 0.8333, 0.402], ["Ga", 1.0, 0.3333, 0.402], ["N", 0.0, 0.5, 0.3893], ["N", 0.1667, 0.8333, 0.3893], ["N", 0.0, 0.0, 0.3893], ["N", 0.1667, 0.3333, 0.3893], ["N", 0.3333, 0.6667, 0.3893], ["N", 0.3333, 0.1667, 0.3893], ["N", 0.5, 0.5, 0.3893], ["N", 0.6667, 0.8333, 0.3893], ["N", 0.5, 0.0, 0.3893], ["N", 0.6667, 0.3333, 0.3893], ["N", 0.8333, 0.6667, 0.3893], ["N", 0.8333, 0.1667, 0.3893], ["Ga", 0.0, 0.5, 0.3505], ["Ga", 0.1667, 0.8333, 0.3505], ["Ga", 0.0, 0.0, 0.3505], ["Ga", 0.1667, 0.3333, 0.3505], ["Ga", 0.3333, 0.6667, 0.3505], ["Ga", 0.3333, 0.1667, 0.3505], ["Ga", 0.5, 0.5, 0.3505], ["Ga", 0.6667, 0.8333, 0.3505], ["Ga", 0.5, 0.0, 0.3505], ["Ga", 0.6667, 0.3333, 0.3505], ["Ga", 0.8333, 0.6667, 0.3505], ["Ga", 0.8333, 0.1667, 0.3505], ["N", 0.1667, 0.6667, 0.3378], ["N", 0.3333, 1.0, 0.3378], ["N", 0.1667, 0.1667, 0.3378], ["N", 0.3333, 0.5, 0.3378], ["N", 0.5, 0.8333, 0.3378], ["N", 0.5, 0.3333, 0.3378], ["N", 0.6667, 0.6667, 0.3378], ["N", 0.8333, 1.0, 0.3378], ["N", 0.6667, 0.1667, 0.3378], ["N", 0.8333, 0.5, 0.3378], ["N", 0.0, 0.8333, 0.3378], ["N", 1.0, 0.3333, 0.3378], ["H", 0.3333, 1.0, 0.3176], ["H", 0.1667, 0.1667, 0.3176], ["H", 0.3333, 0.5, 0.3176], ["H", 0.5, 0.8333, 0.3176], ["H", 0.6667, 0.6667, 0.3176], ["H", 0.6667, 0.1667, 0.3176], ["H", 0.8333, 0.5, 0.3176], ["H", 0.0, 0.8333, 0.3176], ["H", 1.0, 0.3333, 0.3176], ["Ga", 0.0017, 0.497, 0.9998], ["Ga", 0.1636, 0.8307, 0.9992], ["Ga", 0.0018, 0.9984, 0.9982], ["Ga", 0.1683, 0.3316, 0.9988], ["Ga", 0.3334, 0.6621, 0.9993], ["Ga", 0.3315, 0.1647, 0.9985], ["Ga", 0.4996, 0.5005, 0.9988], ["Ga", 0.6702, 0.8338, 0.0004], ["Ga", 0.4968, 0.9958, 0.0065], ["Ga", 0.6651, 0.3325, 0.0071], ["Ga", 0.8321, 0.6651, 0.9988], ["Ga", 0.8395, 0.1674, 0.998], ["N", 0.1667, 0.6653, 0.0126], ["N", 0.3312, 0.9976, 0.0128], ["N", 0.1664, 0.1648, 0.0125], ["N", 0.3335, 0.4972, 0.0128], ["N", 0.5002, 0.8309, 0.0129], ["N", 0.4985, 0.3326, 0.0127], ["N", 0.6666, 0.6646, 0.013], ["N", 0.8365, 0.002, 0.0124], ["N", 0.6673, 0.1644, 0.012], ["N", 0.8344, 0.4981, 0.0126], ["N", 0.9979, 0.8305, 0.0124], ["N", 0.0016, 0.3325, 0.0127], ["Ga", 0.167, 0.6668, 0.0511], ["Ga", 0.3307, 0.9997, 0.052], ["Ga", 0.1657, 0.1664, 0.0509], ["Ga", 0.3329, 0.499, 0.0512], ["Ga", 0.4999, 0.8305, 0.0522], ["Ga", 0.4973, 0.3336, 0.052], ["Ga", 0.6667, 0.666, 0.0512], ["Ga", 0.8349, 0.0005, 0.0509], ["Ga", 0.6688, 0.1662, 0.0527], ["Ga", 0.8362, 0.5027, 0.0521], ["Ga", 0.9996, 0.8336, 0.051], ["Ga", 0.0012, 0.3334, 0.0511], ["N", 0.0, 0.5, 0.0642], ["N", 0.1667, 0.8333, 0.0642], ["N", 0.0, 0.0, 0.0642], ["N", 0.1667, 0.3333, 0.0642], ["N", 0.3333, 0.6667, 0.0642], ["N", 0.3333, 0.1667, 0.0642], ["N", 0.5, 0.5, 0.0642], ["N", 0.6667, 0.8333, 0.0642], ["N", 0.5, 0.0, 0.0642], ["N", 0.6667, 0.3333, 0.0642], ["N", 0.8333, 0.6667, 0.0642], ["N", 0.8333, 0.1667, 0.0642], ["Ga", 0.0, 0.5, 0.103], ["Ga", 0.1667, 0.8333, 0.103], ["Ga", 0.0, 0.0, 0.103], ["Ga", 0.1667, 0.3333, 0.103], ["Ga", 0.3333, 0.6667, 0.103], ["Ga", 0.3333, 0.1667, 0.103], ["Ga", 0.5, 0.5, 0.103], ["Ga", 0.6667, 0.8333, 0.103], ["Ga", 0.5, 0.0, 0.103], ["Ga", 0.6667, 0.3333, 0.103], ["Ga", 0.8333, 0.6667, 0.103], ["Ga", 0.8333, 0.1667, 0.103], ["N", 0.1667, 0.6667, 0.1157], ["N", 0.3333, 1.0, 0.1157], ["N", 0.1667, 0.1667, 0.1157], ["N", 0.3333, 0.5, 0.1157], ["N", 0.5, 0.8333, 0.1157], ["N", 0.5, 0.3333, 0.1157], ["N", 0.6667, 0.6667, 0.1157], ["N", 0.8333, 1.0, 0.1157], ["N", 0.6667, 0.1667, 0.1157], ["N", 0.8333, 0.5, 0.1157], ["N", 0.0, 0.8333, 0.1157], ["N", 1.0, 0.3333, 0.1157], ["Ga", 0.1667, 0.6667, 0.1546], ["Ga", 0.3333, 1.0, 0.1546], ["Ga", 0.1667, 0.1667, 0.1546], ["Ga", 0.3333, 0.5, 0.1546], ["Ga", 0.5, 0.8333, 0.1546], ["Ga", 0.5, 0.3333, 0.1546], ["Ga", 0.6667, 0.6667, 0.1546], ["Ga", 0.8333, 1.0, 0.1546], ["Ga", 0.6667, 0.1667, 0.1546], ["Ga", 0.8333, 0.5, 0.1546], ["Ga", 0.0, 0.8333, 0.1546], ["Ga", 1.0, 0.3333, 0.1546], ["N", 0.0, 0.5, 0.1673], ["N", 0.1667, 0.8333, 0.1673], ["N", 0.0, 0.0, 0.1673], ["N", 0.1667, 0.3333, 0.1673], ["N", 0.3333, 0.6667, 0.1673], ["N", 0.3333, 0.1667, 0.1673], ["N", 0.5, 0.5, 0.1673], ["N", 0.6667, 0.8333, 0.1673], ["N", 0.5, 0.0, 0.1673], ["N", 0.6667, 0.3333, 0.1673], ["N", 0.8333, 0.6667, 0.1673], ["N", 0.8333, 0.1667, 0.1673], ["Ga", 0.0, 0.5, 0.2061], ["Ga", 0.1667, 0.8333, 0.2061], ["Ga", 0.0, 0.0, 0.2061], ["Ga", 0.1667, 0.3333, 0.2061], ["Ga", 0.3333, 0.6667, 0.2061], ["Ga", 0.3333, 0.1667, 0.2061], ["Ga", 0.5, 0.5, 0.2061], ["Ga", 0.6667, 0.8333, 0.2061], ["Ga", 0.5, 0.0, 0.2061], ["Ga", 0.6667, 0.3333, 0.2061], ["Ga", 0.8333, 0.6667, 0.2061], ["Ga", 0.8333, 0.1667, 0.2061], ["N", 0.1667, 0.6667, 0.2188], ["N", 0.3333, 1.0, 0.2188], ["N", 0.1667, 0.1667, 0.2188], ["N", 0.3333, 0.5, 0.2188], ["N", 0.5, 0.8333, 0.2188], ["N", 0.5, 0.3333, 0.2188], ["N", 0.6667, 0.6667, 0.2188], ["N", 0.8333, 1.0, 0.2188], ["N", 0.6667, 0.1667, 0.2188], ["N", 0.8333, 0.5, 0.2188], ["N", 0.0, 0.8333, 0.2188], ["N", 1.0, 0.3333, 0.2188], ["H", 0.3333, 1.0, 0.239], ["H", 0.1667, 0.1667, 0.239], ["H", 0.3333, 0.5, 0.239], ["H", 0.5, 0.8333, 0.239], ["H", 0.6667, 0.6667, 0.239], ["H", 0.6667, 0.1667, 0.239], ["H", 0.8333, 0.5, 0.239], ["H", 0.0, 0.8333, 0.239], ["H", 1.0, 0.3333, 0.239], ["O", 0.5783, 0.5816, 0.807], ["Sc", 0.9966, 0.8373, 0.6153], ["O", 0.2865, 0.2471, 0.8368], ["O", 0.4317, 0.7892, 0.8595], ["Ca", 0.3355, 0.0125, 0.6183], ["Ca", 0.7793, 0.3343, 0.7824], ["Sc", 0.9123, 0.4078, 0.8366], ["O", 0.9986, 0.4938, 0.9628], ["Ca", 0.1803, 0.2098, 0.8812], ["O", 0.8522, 0.5345, 0.7597], ["O", 0.1783, 0.3538, 0.593], ["Sc", 0.996, 0.9981, 0.6675], ["O", 0.6306, 0.8837, 0.8112], ["Sc", 0.5702, 0.8064, 0.8886], ["O", 0.6684, 0.8221, 0.5932], ["O", 0.0344, 0.6673, 0.9166], ["Sc", 0.6695, 0.6757, 0.6148], ["Ca", 0.1793, 0.6848, 0.6177], ["Ca", 0.2032, 0.0542, 0.7234], ["Sc", 0.6635, 0.6836, 0.9444], ["O", 0.9271, 0.6045, 0.6946], ["O", 0.5032, 0.5126, 0.9628], ["O", 0.335, 0.162, 0.9635], ["O", 0.1221, 0.0045, 0.9115], ["O", 0.1739, 0.4927, 0.6365], ["O", 0.2127, 0.6342, 0.7009], ["O", 0.8343, 0.6633, 0.5942], ["O", 0.3254, 0.6527, 0.9635], ["Sc", 0.0084, 0.3387, 0.614], ["Ca", 0.0063, 0.5241, 0.7283], ["O", 0.1798, 0.2359, 0.7104], ["O", 0.0324, 0.9024, 0.6972], ["O", 0.3432, 0.6765, 0.5927], ["O", 0.1454, 0.0132, 0.7697], ["O", 0.9287, 0.3153, 0.6961], ["O", 0.0037, 0.1881, 0.9136], ["O", 0.5194, 0.0245, 0.5936], ["Ca", 0.5509, 0.0318, 0.827], ["O", 0.3193, 0.6111, 0.8163], ["O", 0.3379, 0.8536, 0.6469], ["O", 0.6711, 0.0297, 0.6482], ["O", 0.9899, 0.6665, 0.6413], ["Sc", 0.0216, 0.8446, 0.9359], ["O", 0.0031, 0.4181, 0.8043], ["Ca", 0.5127, 0.3419, 0.6202], ["O", 0.9608, 0.0588, 0.8606], ["Sc", 0.8539, 0.1759, 0.6653], ["Ca", 0.8657, 0.6955, 0.7293], ["Ca", 0.2052, 0.5679, 0.7753], ["O", 0.8295, 0.7921, 0.9193], ["Sc", 0.0072, 0.3263, 0.939], ["O", 0.5085, 0.6598, 0.6378], ["O", 0.8415, 0.1858, 0.594], ["Sc", 0.7516, 0.9008, 0.7217], ["Sc", 0.5316, 0.7026, 0.8314], ["O", 0.819, 0.6461, 0.9627], ["O", 0.1353, 0.9891, 0.6419], ["O", 0.8575, 0.0311, 0.6904], ["Sc", 0.059, 0.5162, 0.8899], ["Sc", 0.8769, 0.175, 0.881], ["O", 0.0612, 0.6086, 0.8542], ["O", 0.2882, 0.9005, 0.821], ["O", 0.6828, 0.3429, 0.5951], ["O", 0.5155, 0.6617, 0.9172], ["Ca", 0.8111, 0.6415, 0.7983], ["O", 0.8814, 0.0658, 0.7456], ["Sc", 0.2553, 0.7245, 0.8378], ["Ca", 0.3225, 0.9645, 0.7778], ["Sc", 0.355, 0.786, 0.7243], ["Ca", 0.1497, 0.0329, 0.8195], ["Ca", 0.1406, 0.1555, 0.6128], ["O", 0.5017, 0.5093, 0.5947], ["O", 0.9107, 0.8709, 0.8123], ["O", 0.1549, 0.8185, 0.9631], ["O", 0.1559, 0.8398, 0.5935], ["O", 0.533, 0.1668, 0.795], ["O", 0.3081, 0.3293, 0.9162], ["Sc", 0.823, 0.6585, 0.6692], ["Ca", 0.2884, 0.4777, 0.7158], ["O", 0.8878, 0.3614, 0.907], ["O", 0.3981, 0.6419, 0.7462], ["O", 0.0975, 0.3986, 0.7434], ["O", 0.7837, 0.1657, 0.8429], ["O", 0.6781, 0.839, 0.9648], ["Sc", 0.1677, 0.6605, 0.9456], ["Ca", 0.1489, 0.342, 0.8233], ["O", 0.7276, 0.7217, 0.6982], ["O", 0.3373, 0.1863, 0.5946], ["O", 0.8409, 0.8237, 0.6455], ["O", 0.5256, 0.1746, 0.6413], ["Ca", 0.8909, 0.8484, 0.8778], ["O", 0.1792, 0.5171, 0.9197], ["Sc", 0.6746, 0.1739, 0.6173], ["O", 0.1702, 0.3295, 0.962], ["Ca", 0.5175, 0.8547, 0.6173], ["O", 0.5696, 0.8815, 0.7095], ["O", 0.3339, 0.9545, 0.7086], ["O", 0.7166, 0.9964, 0.8978], ["Ca", 0.4954, 0.0243, 0.6748], ["O", 0.9979, 0.5, 0.594], ["O", 0.0143, 0.9962, 0.9618], ["Ca", 0.8315, 0.0029, 0.9367], ["Sc", 0.1974, 0.1661, 0.9403], ["Sc", 0.8417, 0.0112, 0.8274], ["O", 0.0482, 0.3621, 0.8636], ["Sc", 0.8417, 0.5052, 0.6167], ["Ca", 0.5721, 0.7199, 0.7741], ["Sc", 0.3399, 0.5278, 0.614], ["O", 0.6705, 0.76, 0.8614], ["O", 0.9966, 0.1319, 0.8032], ["O", 0.2332, 0.7625, 0.7558], ["Ca", 0.0333, 0.5027, 0.6694], ["Ca", 0.6398, 0.8188, 0.6695], ["Ca", 0.1638, 0.817, 0.6778], ["Sc", 0.3476, 0.4985, 0.9362], ["Ca", 0.8361, 0.4969, 0.9345], ["O", 0.8496, 0.1849, 0.9623], ["Ca", 0.5132, 0.3453, 0.8173], ["Sc", 0.9524, 0.985, 0.7745], ["O", 0.0068, 0.1796, 0.6449], ["Sc", 0.003, 0.2238, 0.7215], ["O", 0.8572, 0.339, 0.6393], ["O", 0.7853, 0.8015, 0.7564], ["O", 0.759, 0.4351, 0.8206], ["O", 0.6987, 0.5286, 0.6404], ["O", 0.99, 0.9756, 0.5918]]}, "structure_after_r2scan": {"lattice_angstrom": [[9.567, 5.524, 0.0], [-9.567, 5.524, 0.0], [0.0, 0.0, 50.408]], "sites_fractional": [["Ga", 0.0002, 0.5007, 0.5568], ["Ga", 0.1648, 0.8356, 0.5569], ["Ga", 0.9963, 0.9967, 0.556], ["Ga", 0.1682, 0.3357, 0.5558], ["Ga", 0.3354, 0.67, 0.5557], ["Ga", 0.3336, 0.1697, 0.5581], ["Ga", 0.5008, 0.5012, 0.5571], ["Ga", 0.6686, 0.835, 0.5571], ["Ga", 0.5023, 0.0042, 0.5569], ["Ga", 0.6682, 0.334, 0.5575], ["Ga", 0.8338, 0.6673, 0.5564], ["Ga", 0.8333, 0.1672, 0.5573], ["N", 0.1668, 0.6685, 0.5443], ["N", 0.3334, 0.0024, 0.5447], ["N", 0.1659, 0.1669, 0.5443], ["N", 0.3356, 0.5023, 0.5438], ["N", 0.502, 0.837, 0.544], ["N", 0.5017, 0.3349, 0.5447], ["N", 0.6672, 0.6667, 0.544], ["N", 0.8326, 0.0017, 0.5438], ["N", 0.6684, 0.1697, 0.5439], ["N", 0.8337, 0.5004, 0.5443], ["N", 0.9986, 0.8317, 0.5432], ["N", 0.0008, 0.3349, 0.544], ["Ga", 0.1664, 0.667, 0.5054], ["Ga", 0.3334, 0.0005, 0.5058], ["Ga", 0.1668, 0.1665, 0.5055], ["Ga", 0.3339, 0.5003, 0.5051], ["Ga", 0.5008, 0.8344, 0.5054], ["Ga", 0.5003, 0.3334, 0.5057], ["Ga", 0.6668, 0.6667, 0.5054], ["Ga", 0.8331, 0.0004, 0.5053], ["Ga", 0.6671, 0.1672, 0.5054], ["Ga", 0.8331, 0.4999, 0.5055], ["Ga", 0.9998, 0.8329, 0.505], ["Ga", 0.9998, 0.3333, 0.5053], ["N", 0.0, 0.5, 0.4924], ["N", 0.1667, 0.8333, 0.4924], ["N", 0.0, 0.0, 0.4924], ["N", 0.1667, 0.3333, 0.4924], ["N", 0.3333, 0.6667, 0.4924], ["N", 0.3333, 0.1667, 0.4924], ["N", 0.5, 0.5, 0.4924], ["N", 0.6667, 0.8333, 0.4924], ["N", 0.5, 0.0, 0.4924], ["N", 0.6667, 0.3333, 0.4924], ["N", 0.8333, 0.6667, 0.4924], ["N", 0.8333, 0.1667, 0.4924], ["Ga", 0.0, 0.5, 0.4536], ["Ga", 0.1667, 0.8333, 0.4536], ["Ga", 0.0, 0.0, 0.4536], ["Ga", 0.1667, 0.3333, 0.4536], ["Ga", 0.3333, 0.6667, 0.4536], ["Ga", 0.3333, 0.1667, 0.4536], ["Ga", 0.5, 0.5, 0.4536], ["Ga", 0.6667, 0.8333, 0.4536], ["Ga", 0.5, 0.0, 0.4536], ["Ga", 0.6667, 0.3333, 0.4536], ["Ga", 0.8333, 0.6667, 0.4536], ["Ga", 0.8333, 0.1667, 0.4536], ["N", 0.1667, 0.6667, 0.4409], ["N", 0.3333, 1.0, 0.4409], ["N", 0.1667, 0.1667, 0.4409], ["N", 0.3333, 0.5, 0.4409], ["N", 0.5, 0.8333, 0.4409], ["N", 0.5, 0.3333, 0.4409], ["N", 0.6667, 0.6667, 0.4409], ["N", 0.8333, 1.0, 0.4409], ["N", 0.6667, 0.1667, 0.4409], ["N", 0.8333, 0.5, 0.4409], ["N", 0.0, 0.8333, 0.4409], ["N", 1.0, 0.3333, 0.4409], ["Ga", 0.1667, 0.6667, 0.402], ["Ga", 0.3333, 1.0, 0.402], ["Ga", 0.1667, 0.1667, 0.402], ["Ga", 0.3333, 0.5, 0.402], ["Ga", 0.5, 0.8333, 0.402], ["Ga", 0.5, 0.3333, 0.402], ["Ga", 0.6667, 0.6667, 0.402], ["Ga", 0.8333, 1.0, 0.402], ["Ga", 0.6667, 0.1667, 0.402], ["Ga", 0.8333, 0.5, 0.402], ["Ga", 0.0, 0.8333, 0.402], ["Ga", 1.0, 0.3333, 0.402], ["N", 0.0, 0.5, 0.3893], ["N", 0.1667, 0.8333, 0.3893], ["N", 0.0, 0.0, 0.3893], ["N", 0.1667, 0.3333, 0.3893], ["N", 0.3333, 0.6667, 0.3893], ["N", 0.3333, 0.1667, 0.3893], ["N", 0.5, 0.5, 0.3893], ["N", 0.6667, 0.8333, 0.3893], ["N", 0.5, 0.0, 0.3893], ["N", 0.6667, 0.3333, 0.3893], ["N", 0.8333, 0.6667, 0.3893], ["N", 0.8333, 0.1667, 0.3893], ["Ga", 0.0, 0.5, 0.3505], ["Ga", 0.1667, 0.8333, 0.3505], ["Ga", 0.0, 0.0, 0.3505], ["Ga", 0.1667, 0.3333, 0.3505], ["Ga", 0.3333, 0.6667, 0.3505], ["Ga", 0.3333, 0.1667, 0.3505], ["Ga", 0.5, 0.5, 0.3505], ["Ga", 0.6667, 0.8333, 0.3505], ["Ga", 0.5, 0.0, 0.3505], ["Ga", 0.6667, 0.3333, 0.3505], ["Ga", 0.8333, 0.6667, 0.3505], ["Ga", 0.8333, 0.1667, 0.3505], ["N", 0.1667, 0.6667, 0.3378], ["N", 0.3333, 1.0, 0.3378], ["N", 0.1667, 0.1667, 0.3378], ["N", 0.3333, 0.5, 0.3378], ["N", 0.5, 0.8333, 0.3378], ["N", 0.5, 0.3333, 0.3378], ["N", 0.6667, 0.6667, 0.3378], ["N", 0.8333, 1.0, 0.3378], ["N", 0.6667, 0.1667, 0.3378], ["N", 0.8333, 0.5, 0.3378], ["N", 0.0, 0.8333, 0.3378], ["N", 1.0, 0.3333, 0.3378], ["H", 0.3333, 1.0, 0.3176], ["H", 0.1667, 0.1667, 0.3176], ["H", 0.3333, 0.5, 0.3176], ["H", 0.5, 0.8333, 0.3176], ["H", 0.6667, 0.6667, 0.3176], ["H", 0.6667, 0.1667, 0.3176], ["H", 0.8333, 0.5, 0.3176], ["H", 0.0, 0.8333, 0.3176], ["H", 1.0, 0.3333, 0.3176], ["Ga", 0.0009, 0.4971, 0.9996], ["Ga", 0.1626, 0.8308, 0.9989], ["Ga", 0.0009, 0.9986, 0.9979], ["Ga", 0.1678, 0.3317, 0.9984], ["Ga", 0.332, 0.6622, 0.999], ["Ga", 0.3309, 0.165, 0.9979], ["Ga", 0.4986, 0.501, 0.9984], ["Ga", 0.6693, 0.8342, 0.0], ["Ga", 0.4964, 0.9962, 0.0061], ["Ga", 0.6644, 0.333, 0.0069], ["Ga", 0.831, 0.6654, 0.9983], ["Ga", 0.8387, 0.1676, 0.998], ["N", 0.1658, 0.6655, 0.0124], ["N", 0.3305, 0.9979, 0.0125], ["N", 0.1659, 0.1651, 0.0122], ["N", 0.3327, 0.4975, 0.0126], ["N", 0.4992, 0.8309, 0.0127], ["N", 0.4976, 0.3328, 0.0125], ["N", 0.666, 0.665, 0.0127], ["N", 0.8357, 0.002, 0.0122], ["N", 0.6671, 0.1648, 0.0121], ["N", 0.834, 0.499, 0.0125], ["N", 0.9971, 0.8308, 0.0121], ["N", 0.0014, 0.3327, 0.0125], ["Ga", 0.1669, 0.6669, 0.0509], ["Ga", 0.3304, 0.9996, 0.0517], ["Ga", 0.1655, 0.1665, 0.0506], ["Ga", 0.3326, 0.499, 0.0509], ["Ga", 0.4997, 0.8305, 0.0519], ["Ga", 0.4969, 0.3337, 0.0517], ["Ga", 0.6667, 0.666, 0.051], ["Ga", 0.8348, 0.0005, 0.0508], ["Ga", 0.6687, 0.1661, 0.0525], ["Ga", 0.8362, 0.503, 0.0519], ["Ga", 0.9993, 0.8336, 0.0507], ["Ga", 0.0013, 0.3335, 0.0509], ["N", 0.0, 0.5, 0.0642], ["N", 0.1667, 0.8333, 0.0642], ["N", 0.0, 0.0, 0.0642], ["N", 0.1667, 0.3333, 0.0642], ["N", 0.3333, 0.6667, 0.0642], ["N", 0.3333, 0.1667, 0.0642], ["N", 0.5, 0.5, 0.0642], ["N", 0.6667, 0.8333, 0.0642], ["N", 0.5, 0.0, 0.0642], ["N", 0.6667, 0.3333, 0.0642], ["N", 0.8333, 0.6667, 0.0642], ["N", 0.8333, 0.1667, 0.0642], ["Ga", 0.0, 0.5, 0.103], ["Ga", 0.1667, 0.8333, 0.103], ["Ga", 0.0, 0.0, 0.103], ["Ga", 0.1667, 0.3333, 0.103], ["Ga", 0.3333, 0.6667, 0.103], ["Ga", 0.3333, 0.1667, 0.103], ["Ga", 0.5, 0.5, 0.103], ["Ga", 0.6667, 0.8333, 0.103], ["Ga", 0.5, 0.0, 0.103], ["Ga", 0.6667, 0.3333, 0.103], ["Ga", 0.8333, 0.6667, 0.103], ["Ga", 0.8333, 0.1667, 0.103], ["N", 0.1667, 0.6667, 0.1157], ["N", 0.3333, 1.0, 0.1157], ["N", 0.1667, 0.1667, 0.1157], ["N", 0.3333, 0.5, 0.1157], ["N", 0.5, 0.8333, 0.1157], ["N", 0.5, 0.3333, 0.1157], ["N", 0.6667, 0.6667, 0.1157], ["N", 0.8333, 1.0, 0.1157], ["N", 0.6667, 0.1667, 0.1157], ["N", 0.8333, 0.5, 0.1157], ["N", 0.0, 0.8333, 0.1157], ["N", 1.0, 0.3333, 0.1157], ["Ga", 0.1667, 0.6667, 0.1546], ["Ga", 0.3333, 1.0, 0.1546], ["Ga", 0.1667, 0.1667, 0.1546], ["Ga", 0.3333, 0.5, 0.1546], ["Ga", 0.5, 0.8333, 0.1546], ["Ga", 0.5, 0.3333, 0.1546], ["Ga", 0.6667, 0.6667, 0.1546], ["Ga", 0.8333, 1.0, 0.1546], ["Ga", 0.6667, 0.1667, 0.1546], ["Ga", 0.8333, 0.5, 0.1546], ["Ga", 0.0, 0.8333, 0.1546], ["Ga", 1.0, 0.3333, 0.1546], ["N", 0.0, 0.5, 0.1673], ["N", 0.1667, 0.8333, 0.1673], ["N", 0.0, 0.0, 0.1673], ["N", 0.1667, 0.3333, 0.1673], ["N", 0.3333, 0.6667, 0.1673], ["N", 0.3333, 0.1667, 0.1673], ["N", 0.5, 0.5, 0.1673], ["N", 0.6667, 0.8333, 0.1673], ["N", 0.5, 0.0, 0.1673], ["N", 0.6667, 0.3333, 0.1673], ["N", 0.8333, 0.6667, 0.1673], ["N", 0.8333, 0.1667, 0.1673], ["Ga", 0.0, 0.5, 0.2061], ["Ga", 0.1667, 0.8333, 0.2061], ["Ga", 0.0, 0.0, 0.2061], ["Ga", 0.1667, 0.3333, 0.2061], ["Ga", 0.3333, 0.6667, 0.2061], ["Ga", 0.3333, 0.1667, 0.2061], ["Ga", 0.5, 0.5, 0.2061], ["Ga", 0.6667, 0.8333, 0.2061], ["Ga", 0.5, 0.0, 0.2061], ["Ga", 0.6667, 0.3333, 0.2061], ["Ga", 0.8333, 0.6667, 0.2061], ["Ga", 0.8333, 0.1667, 0.2061], ["N", 0.1667, 0.6667, 0.2188], ["N", 0.3333, 1.0, 0.2188], ["N", 0.1667, 0.1667, 0.2188], ["N", 0.3333, 0.5, 0.2188], ["N", 0.5, 0.8333, 0.2188], ["N", 0.5, 0.3333, 0.2188], ["N", 0.6667, 0.6667, 0.2188], ["N", 0.8333, 1.0, 0.2188], ["N", 0.6667, 0.1667, 0.2188], ["N", 0.8333, 0.5, 0.2188], ["N", 0.0, 0.8333, 0.2188], ["N", 1.0, 0.3333, 0.2188], ["H", 0.3333, 1.0, 0.239], ["H", 0.1667, 0.1667, 0.239], ["H", 0.3333, 0.5, 0.239], ["H", 0.5, 0.8333, 0.239], ["H", 0.6667, 0.6667, 0.239], ["H", 0.6667, 0.1667, 0.239], ["H", 0.8333, 0.5, 0.239], ["H", 0.0, 0.8333, 0.239], ["H", 1.0, 0.3333, 0.239], ["O", 0.5672, 0.5782, 0.8077], ["Sc", 0.9927, 0.8345, 0.6154], ["O", 0.2754, 0.2462, 0.8367], ["O", 0.4258, 0.7881, 0.8594], ["Ca", 0.3305, 0.0092, 0.6186], ["Ca", 0.7666, 0.3311, 0.7844], ["Sc", 0.906, 0.4096, 0.8373], ["O", 0.9953, 0.4922, 0.9627], ["Ca", 0.1724, 0.2131, 0.8808], ["O", 0.8415, 0.5252, 0.7593], ["O", 0.1738, 0.3493, 0.5929], ["Sc", 0.9922, 0.994, 0.6681], ["O", 0.6223, 0.8825, 0.811], ["Sc", 0.5664, 0.8081, 0.8883], ["O", 0.6645, 0.8189, 0.593], ["O", 0.026, 0.6619, 0.9167], ["Sc", 0.6658, 0.673, 0.6148], ["Ca", 0.1747, 0.681, 0.618], ["Ca", 0.1956, 0.0444, 0.7237], ["Sc", 0.6581, 0.682, 0.9438], ["O", 0.9111, 0.5896, 0.6946], ["O", 0.4993, 0.511, 0.9624], ["O", 0.3333, 0.1618, 0.9629], ["O", 0.1159, 0.0007, 0.9116], ["O", 0.1689, 0.489, 0.6365], ["O", 0.1965, 0.6257, 0.7024], ["O", 0.8311, 0.6603, 0.594], ["O", 0.3206, 0.6515, 0.9633], ["Sc", 0.0038, 0.334, 0.6141], ["Ca", 0.9709, 0.4882, 0.7268], ["O", 0.1659, 0.2209, 0.7092], ["O", 0.0239, 0.8916, 0.6972], ["O", 0.3386, 0.6724, 0.5926], ["O", 0.1331, 0.0074, 0.7697], ["O", 0.9197, 0.3061, 0.6959], ["O", 0.9996, 0.1862, 0.9138], ["O", 0.5147, 0.021, 0.5934], ["Ca", 0.5445, 0.0303, 0.8284], ["O", 0.313, 0.6148, 0.8153], ["O", 0.3331, 0.8493, 0.6467], ["O", 0.6641, 0.0241, 0.6478], ["O", 0.9854, 0.6622, 0.6414], ["Sc", 0.0134, 0.8404, 0.936], ["O", 0.9934, 0.4185, 0.8044], ["Ca", 0.509, 0.3388, 0.6205], ["O", 0.9545, 0.0567, 0.8611], ["Sc", 0.8468, 0.168, 0.6652], ["Ca", 0.8588, 0.6893, 0.7296], ["Ca", 0.1949, 0.5677, 0.7746], ["O", 0.823, 0.7917, 0.9189], ["Sc", 0.0038, 0.3245, 0.939], ["O", 0.5045, 0.657, 0.6376], ["O", 0.8369, 0.1833, 0.5936], ["Sc", 0.7408, 0.8897, 0.722], ["Sc", 0.5227, 0.7033, 0.8314], ["O", 0.816, 0.6461, 0.9621], ["O", 0.1303, 0.9853, 0.6419], ["O", 0.8489, 0.0228, 0.6904], ["Sc", 0.0537, 0.5142, 0.8899], ["Sc", 0.8692, 0.1737, 0.8813], ["O", 0.0562, 0.6069, 0.8545], ["O", 0.2806, 0.904, 0.8224], ["O", 0.6782, 0.3396, 0.595], ["O", 0.5101, 0.6596, 0.9166], ["Ca", 0.798, 0.6393, 0.7984], ["O", 0.869, 0.0546, 0.7457], ["Sc", 0.2485, 0.7251, 0.8377], ["Ca", 0.323, 0.9764, 0.7798], ["Sc", 0.3509, 0.7816, 0.7248], ["Ca", 0.1356, 0.0286, 0.8207], ["Ca", 0.1384, 0.1526, 0.6136], ["O", 0.4984, 0.5068, 0.5944], ["O", 0.8996, 0.8652, 0.8127], ["O", 0.1503, 0.8166, 0.9629], ["O", 0.1524, 0.8361, 0.5935], ["O", 0.5281, 0.1712, 0.7969], ["O", 0.3039, 0.3275, 0.9157], ["Sc", 0.8165, 0.6536, 0.6693], ["Ca", 0.2708, 0.4662, 0.7157], ["O", 0.8833, 0.3578, 0.9071], ["O", 0.3863, 0.6274, 0.7453], ["O", 0.0845, 0.3871, 0.7431], ["O", 0.7758, 0.1635, 0.8435], ["O", 0.6735, 0.8374, 0.9644], ["Sc", 0.163, 0.6592, 0.9453], ["Ca", 0.1361, 0.3378, 0.8228], ["O", 0.7225, 0.7182, 0.6982], ["O", 0.3342, 0.1835, 0.5945], ["O", 0.8366, 0.8197, 0.6453], ["O", 0.5208, 0.1709, 0.6412], ["Ca", 0.888, 0.8468, 0.8778], ["O", 0.1749, 0.5154, 0.9196], ["Sc", 0.6699, 0.1698, 0.6174], ["O", 0.1675, 0.3283, 0.9617], ["Ca", 0.513, 0.851, 0.6172], ["O", 0.5609, 0.8734, 0.7093], ["O", 0.3263, 0.9475, 0.7079], ["O", 0.7084, 0.9978, 0.8982], ["Ca", 0.4888, 0.0193, 0.6747], ["O", 0.9941, 0.4966, 0.594], ["O", 0.0098, 0.9951, 0.9615], ["Ca", 0.8249, 0.002, 0.9364], ["Sc", 0.1924, 0.1631, 0.9398], ["Sc", 0.8296, 0.0029, 0.8285], ["O", 0.0408, 0.3591, 0.8638], ["Sc", 0.8375, 0.5012, 0.6168], ["Ca", 0.5561, 0.7116, 0.7741], ["Sc", 0.3356, 0.524, 0.6141], ["O", 0.6708, 0.7716, 0.8604], ["O", 0.9837, 0.1253, 0.8038], ["O", 0.2636, 0.7827, 0.759], ["Ca", 0.0253, 0.4958, 0.6695], ["Ca", 0.6344, 0.8143, 0.6695], ["Ca", 0.1574, 0.8081, 0.6784], ["Sc", 0.3434, 0.4972, 0.9359], ["Ca", 0.8306, 0.4897, 0.9347], ["O", 0.8451, 0.184, 0.9623], ["Ca", 0.5051, 0.347, 0.8194], ["Sc", 0.94, 0.978, 0.7753], ["O", 0.0011, 0.175, 0.6448], ["Sc", 0.9913, 0.21, 0.7215], ["O", 0.8515, 0.3331, 0.639], ["O", 0.7731, 0.7903, 0.7569], ["O", 0.7527, 0.4389, 0.8219], ["O", 0.6939, 0.5248, 0.6401], ["O", 0.9894, 0.9748, 0.5918]]}, "definitions": "The barrier for holes is the channel's valence edge less the insulator's, and that for electrons is the insulator's conduction edge less the channel's. By our own rule, the glass's valence edge passes over one filled level for every 20 anions, which in oxides usually puts it 0.2 to 0.7 eV under the highest, and with nitrogen can put it further. Its conduction edge passes over up to as many empty levels that are spread over fewer than ten atoms.", "run_times": ["r²SCAN and HSE06 on the channel's crystal (4 atoms): 11 s on 16 vCPUs (Intel Xeon).", "melt, quench and vibrations of the glass with PET-MAD, 6 runs (108 atoms): 1,427 to 1,481 s each on 4 vCPUs (Intel Xeon).", "r²SCAN relaxation of the glass in the DFT code, 6 runs (108 atoms): 115 to 456 s each on 16 vCPUs (AMD EPYC).", "levels of the glass in the DFT code, once with HSE06 and twice with dielectric-dependent PBE0, 6 runs (108 atoms): 247 to 586 s each on 16 vCPUs (AMD EPYC, Intel Xeon).", "melt and quench of the insulator on the channel with PET-MAD, 10 runs (294 atoms): 735 to 2,307 s each on 16 vCPUs (AMD EPYC, Intel Xeon).", "r²SCAN relaxation of the stack in the DFT code, 10 runs (384 atoms): 409 to 1,208 s each on 16 vCPUs (AMD EPYC, Intel Xeon)."]}